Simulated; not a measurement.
{"formula": "Sr(HF2)F", "space_group": "P2_1/c", "property": "spin–orbit splittings at the band edges", "method": {"name": "r²SCAN with spin–orbit coupling", "program": "dft", "known_error": "In our tests on 11 semiconductors with no atom heavier than tellurium, r²SCAN's split-off energies were typically 5% under the measured ones (in Carrier and Wei, arXiv:cond-mat/0403409), while its gaps are usually too narrow, and its spin splittings have had only one test against measurement (Sakano et al., arXiv:1205.3005)."}, "notes": ["The bands, and so the gap, were made self-consistent with spin–orbit coupling, with no atom moved.", "The crystal has an inversion, which with time reversal keeps every level twofold, so no band's spins are split.", "Coordinates of k are in the reciprocal axes of the conventional cell.", "The remaining notes are on the crystal's structure and ground state.", "The gap of a halide in r²SCAN is typically 25 to 35% too narrow, by our tests."], "caution": "The crystal's structure or ground state is in some doubt; see the notes after the results.", "structure": {"cell": {"a": 4.975, "b": 6.696, "c": 8.683, "beta": 110.2}, "sites": [["Sr", "4e", 0.1515, 0.1464, 0.2071], ["H", "4e", 0.2782, 0.5685, 0.062], ["F", "4e", 0.1042, 0.151, 0.9225], ["F", "4e", 0.2427, 0.6145, 0.9325], ["F", "4e", 0.3319, 0.5241, 0.1984]], "relaxed_in": "r²SCAN", "starting_structure": "a calculated one from the Alexandria database"}, "values": {"r²SCAN_gap_without_the_coupling_eV": 7.56, "r²SCAN_gap_with_the_coupling_eV": 7.56, "valence_top_at": "zone-boundary point k = (0.5, 0, 0)", "conduction_bottom_at": "Γ", "valence_spin_splitting_meV": 0, "valence_spin_splitting_coefficient_α_eV_Å": 0, "conduction_spin_splitting_meV": 0, "conduction_spin_splitting_coefficient_α_eV_Å": 0}, "ground_state": {"method": "r²SCAN", "program": "dft", "energy_above_hull_meV_per_atom": 50, "magnetic_order": "none"}, "notes_on_the_results": {"notes": ["Without the coupling, neither edge is a threefold level that lies clear of the other bands, so no split-off energy is given.", "The remaining notes are on the crystal's structure and ground state.", "The crystal's relaxation moved far from the starting structure."]}, "run_times": {"this_property": ["r²SCAN+SOC single point with band energies (20 atoms, 36 k-points, with a search for the band edges over many further k-points): 24 s on 16 vCPUs (Intel Xeon)."]}}